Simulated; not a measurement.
{"formula": "AgPF6", "space_group": "R-3m", "property": "large polarons", "method": {"name": "r²SCAN+rVV10, by Fröhlich's model and Feynman's solution of it, from the band masses, the Born charges and the vibrations at Γ, with the response to a field in r²SCAN", "program": "dft", "known_error": "In our tests on six simple semiconductors and halides, the electrons' coupling lay within 20% of the value that follows from measurements in five (listed by Devreese, arXiv:cond-mat/0004497) and was half of it in CuCl (whose measured phonon we took from memory), and holes, edges of d or f bands and compounds of Pb, Bi or Po weren't tested."}, "notes": ["Masses are in electron masses, at the polar phonons' energy from each band edge, and α is the Fröhlich coupling. The model leaves out short-range forces, which can trap a carrier whatever its α.", "Here k is in the reciprocal vectors of the cell that is given.", "The remaining notes are on the crystal's structure and ground state.", "r²SCAN+rVV10 puts Cu's and Ag's filled d levels too high, so such a compound's gap is typically 1 to 2 eV too narrow, and can close."], "caution": "Some of these results are doubtful; see the notes after them.", "values": {"electron_frohlich_coupling": null, "electron_polaron_binding_meV": null, "electron_polaron_mass_m_e": null, "hole_frohlich_coupling": null, "hole_polaron_binding_meV": null, "hole_polaron_mass_m_e": null, "mean_longitudinal_polar_phonon_meV": null}, "structure": {"cell": {"a": 6.956, "c": 6.546}, "sites": [["Ag", "3a", 0, 0, 0], ["P", "3b", 0, 0, 0.5], ["F", "18h", 0.1091, 0.8909, 0.6439]], "relaxed_in": "r²SCAN+rVV10", "starting_structure": "a calculated one from the Alexandria database"}, "ground_state": {"method": "r²SCAN+rVV10", "program": "dft", "energy_above_hull_meV_per_atom": 0, "magnetic_order": "none"}, "notes_on_the_results": {"notes": ["A vibration at Γ is imaginary, at 51i cm⁻¹, so the crystal would distort. That vibration's kinetic energy is 100% F.", "ε∞ is 2.24. What follows is for the undistorted crystal, and leaves out any vibration that stays imaginary with the long wave's own field. By the others, 1/ε∞ − 1/ε₀, as a mean over directions, is 0.302. The longitudinal polar modes that screen most lie between 11 and 112 meV. One mean stands for them only roughly. Of all this, only ε∞ counts as a value.", "Electrons, at Γ: the conductivity mass is 0.58, and α uses ⟨√m⟩² = 0.58. Summed over the polar modes, α is 5.39, and with a mean phonon of 32 meV the length √(ħ/2mω) is 14.4 Å. The polaron is bound by 186 meV, and its mass is 2.8. None of these numbers for the electrons counts as a value, since the crystal would distort.", "Holes, at the zone-boundary point k = (0.5, 0, 0.5): the conductivity mass is 7.5, and α uses ⟨√m⟩² = 11, over 2 bands. Summed over the polar modes, α is 24.12, and with a mean phonon of 32 meV the length √(ħ/2mω) is 3.3 Å. The polaron is bound by 2030 meV, and its mass is 99000. With the band's anisotropy, the coupling is taken to add to the polaron's mass as α = 28.97 would in a round band. The bands' mixing, which is left out, would make the polaron heavier. By direction and band, the masses run from about 4.0 to 91 or more, so one mass stands for them only roughly. The polaron's binding and mass are unsure, since so strongly coupled a carrier may well trap itself and hop, which a large polaron's model doesn't describe. None of these numbers for the holes counts as a value, since the crystal would distort, and since in r²SCAN+rVV10 another valley at the zone-boundary point k = (0.5, 0, 0.5), or a flat stretch of the band, lies within 0.05 eV of their edge, and the model leaves that out.", "The remaining notes are on the crystal's structure and ground state.", "The crystal's relaxation began in space group C2/m with 8 atoms in the primitive cell, and ended within 0.03 Å of the higher symmetry of space group R-3m.", "The crystal's strongest bonds, judged by their lengths, formed layers before its relaxation, and now form a three-dimensional network."]}, "run_times": {"this_property": ["r²SCAN+rVV10 finite-difference Γ-point phonons with their ground state (8 atoms, 96 k-points): 24 s on 16 vCPUs (Intel Xeon).", "r²SCAN DFPT permittivity and Born charges with their ground state (8 atoms, 96 k-points, further k-points of its own for the field's response): 7 s on 16 vCPUs (AMD EPYC).", "r²SCAN+rVV10 single point with band energies, 4 runs (8 atoms, 96 k-points): from 3 s (bands at 11 k-points) to 5 s (bands at 105 k-points) on 4 vCPUs (AMD EPYC), summing to 14 s.", "r²SCAN+rVV10 single point with band energies (8 atoms, 96 k-points, bands at 189 k-points): 4 s on 16 vCPUs (AMD EPYC).", "Together these used 10 vCPU-minutes."]}}